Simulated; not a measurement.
{"formula": "RbLiSO3·2H2O", "space_group": "Cm", "property": "spin–orbit splittings at the band edges", "method": {"name": "r²SCAN with spin–orbit coupling", "program": "dft", "known_error": "In our tests on 11 semiconductors with no atom heavier than tellurium, r²SCAN's split-off energies were typically 5% under the measured ones (in Carrier and Wei, arXiv:cond-mat/0403409), while its gaps are usually too narrow, and its spin splittings have had only one test against measurement (Sakano et al., arXiv:1205.3005)."}, "notes": ["The bands, and so the gap, were made self-consistent with spin–orbit coupling, with no atom moved.", "Coordinates of k are in the reciprocal axes of the conventional cell.", "The remaining notes are on the crystal's structure and ground state.", "The gap in r²SCAN is typically 20 to 30% too narrow, by our tests."], "values": {"r²SCAN_gap_without_the_coupling_eV": 5.28, "r²SCAN_gap_with_the_coupling_eV": 5.28, "valence_top_at": "zone-boundary point k = (1, 0, −0.5)", "conduction_bottom_at": "near k = (0.29, 0, 0)", "valence_spin_splitting_meV": 0, "valence_spin_splitting_coefficient_α_eV_Å": "under 0.05", "conduction_spin_splitting_meV": 8}, "structure": {"cell": {"a": 11.385, "b": 5.557, "c": 4.727, "beta": 107.81}, "sites": [["Rb", "2a", 0, 0, 0], ["Li", "2a", 0.3149, 0, 0.3651], ["H", "2a", 0.5341, 0, 0.8084], ["H", "2a", 0.5382, 0, 0.4738], ["H", "4b", 0.221, 0.1365, 0.7524], ["S", "2a", 0.7417, 0, 0.2684], ["O", "2a", 0.2019, 0, 0.6139], ["O", "2a", 0.4831, 0, 0.5985], ["O", "2a", 0.6003, 0, 0.182], ["O", "4b", 0.2743, 0.2809, 0.1101]], "relaxed_in": "r²SCAN", "starting_structure": "a calculated one from the Alexandria database"}, "ground_state": {"method": "r²SCAN", "program": "dft", "energy_above_hull_meV_per_atom": 47, "magnetic_order": "none"}, "notes_on_the_results": {"notes": ["Without the coupling, neither edge is a threefold level that lies clear of the other bands, so no split-off energy is given.", "Spins at the valence edge: the band's two branches lie within 1 meV of each other. Near the zone-boundary point k = (1, 0, −0.5) they have no splitting that is linear in k, or one with a coefficient under 0.05 eV Å. The fit gives about 0.007, which is too small to be resolved here.", "Spins at the conduction edge: the band's two branches lie 7.6 meV apart. The edge lies 0.169 Å⁻¹ from Γ, where time reversal makes them meet, and 21 meV lower than the band there. That is more than the splitting, so the edge has been moved by something else, and no linear coefficient describes it."]}, "run_times": {"this_property": ["r²SCAN+SOC single point with band energies (12 atoms, 60 k-points, with a search for the band edges over many further k-points): 24 s on 16 vCPUs (Intel Xeon)."]}}